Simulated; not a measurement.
{"series": "Ions by the loss of X from AsX, in the gas", "what_changes": "the ligand X", "about": "These values are gathered from the members' own records, and the series may have further members that aren't given here. A pair of members is compared in the methods that have both. The methods disagree on it if two put it in opposite orders, each by more than any stated margin, and it's otherwise too close to tell if one is within that margin. Signs are counted likewise. A percentage is null where the mean size is within the margin. Agreement between methods doesn't show that they're right.", "quantities": [{"quantity": "the threshold at 0 K of dissociative attachment, with the electron on what is lost, in eV", "methods_and_checks": ["A threshold is the least energy that an electron has to bring for the parts at rest, with no barrier or resonance calculated, and a negative one means that the step gives out energy. Single points in PySCF, in a triple-zeta basis with diffuse functions (quadruple zeta for CCSD(T)), on ωB97X-D3(BJ) structures, with a shared spin–orbit shift and, unless the value is vertical, zero-point energy. A member may never have been made. Each ion has the lowest form that any start reached. Other isomers weren't searched for, and may lie lower. Thresholds of attachment aren't checked against measurements."], "members": [{"member": "e⁻ + AsH → As + H⁻ (X = H)", "ωB97M-V": 2.01, "PBE0-D3(BJ)": 2.15, "r²SCAN-D4": 2.15, "B2GP-PLYP-D3(BJ)": 2.17, "CCSD(T)": 1.96}, {"member": "e⁻ + AsMe → As + CH3⁻ (X = Me)", "ωB97M-V": 2.35, "PBE0-D3(BJ)": 2.49, "r²SCAN-D4": 2.46, "B2GP-PLYP-D3(BJ)": 2.36, "CCSD(T)": 2.2}, {"member": "e⁻ + AsEt → As + C2H5⁻ (X = Et)", "ωB97M-V": 2.5, "PBE0-D3(BJ)": 2.65, "r²SCAN-D4": 2.61, "B2GP-PLYP-D3(BJ)": 2.54, "CCSD(T)": 2.37}, {"member": "e⁻ + As(tBu) → As + tBu⁻ (X = tBu, tert-butyl)", "ωB97M-V": 2.2, "PBE0-D3(BJ)": 2.27, "r²SCAN-D4": 2.18, "B2GP-PLYP-D3(BJ)": 2.19, "CCSD(T)": 2.02}, {"member": "e⁻ + As(CF3) → As + CF3⁻ (X = CF3, trifluoromethyl)", "ωB97M-V": 0.57, "PBE0-D3(BJ)": 0.8, "r²SCAN-D4": 0.78, "B2GP-PLYP-D3(BJ)": 0.6, "CCSD(T)": 0.47}, {"member": "e⁻ + As(vinyl) → As + C2H3⁻ (X = vinyl, vinyl)", "ωB97M-V": 2.18, "PBE0-D3(BJ)": 2.39, "r²SCAN-D4": 2.4, "B2GP-PLYP-D3(BJ)": 2.23, "CCSD(T)": 2.06}, {"member": "e⁻ + As(SiH3) → As + SiH3⁻ (X = SiH3, silyl)", "ωB97M-V": 1.03, "PBE0-D3(BJ)": 1.15, "r²SCAN-D4": 1.17, "B2GP-PLYP-D3(BJ)": 1.16, "CCSD(T)": 0.93}, {"member": "e⁻ + AsF → As + F⁻ (X = F)", "ωB97M-V": 0.9, "PBE0-D3(BJ)": 0.94, "r²SCAN-D4": 1.0, "B2GP-PLYP-D3(BJ)": 0.82, "CCSD(T)": 0.76}, {"member": "e⁻ + AsCl → As + Cl⁻ (X = Cl)", "ωB97M-V": -0.41, "PBE0-D3(BJ)": -0.29, "r²SCAN-D4": -0.28, "B2GP-PLYP-D3(BJ)": -0.43, "CCSD(T)": -0.55}, {"member": "e⁻ + AsBr → As + Br⁻ (X = Br)", "ωB97M-V": -0.66, "PBE0-D3(BJ)": -0.52, "r²SCAN-D4": -0.51, "B2GP-PLYP-D3(BJ)": -0.64, "CCSD(T)": -0.81}, {"member": "e⁻ + AsI → As + I⁻ (X = I)", "ωB97M-V": -0.93, "PBE0-D3(BJ)": -0.75, "r²SCAN-D4": -0.75, "B2GP-PLYP-D3(BJ)": -0.85, "CCSD(T)": -1.03}, {"member": "e⁻ + As(NH2) → As + NH2⁻ (X = NH2, amido)", "note": "The singlet of As(NH2) lies too close to its triplet to be sure of its spin.", "ωB97M-V": 1.97, "PBE0-D3(BJ)": 2.1, "r²SCAN-D4": 2.07, "B2GP-PLYP-D3(BJ)": 1.93, "CCSD(T)": 1.77}, {"member": "e⁻ + As(NMe2) → As + NMe2⁻ (X = NMe2, dimethylamido)", "note": "The singlet of As(NMe2) lies too close to its triplet to be sure of its spin.", "ωB97M-V": 1.73, "PBE0-D3(BJ)": 1.8, "r²SCAN-D4": 1.75, "B2GP-PLYP-D3(BJ)": 1.76, "CCSD(T)": 1.59}, {"member": "e⁻ + As(OH) → As + OH⁻ (X = OH, hydroxo)", "ωB97M-V": 1.53, "PBE0-D3(BJ)": 1.62, "r²SCAN-D4": 1.63, "B2GP-PLYP-D3(BJ)": 1.46, "CCSD(T)": 1.34}, {"member": "e⁻ + As(OMe) → As + OCH3⁻ (X = OMe, methoxo)", "ωB97M-V": 1.22, "PBE0-D3(BJ)": 1.25, "r²SCAN-D4": 1.26, "B2GP-PLYP-D3(BJ)": 1.23, "CCSD(T)": 1.11}, {"member": "e⁻ + As(OEt) → As + OEt⁻ (X = OEt, ethoxo)", "ωB97M-V": 1.13, "PBE0-D3(BJ)": 1.16, "r²SCAN-D4": 1.15, "B2GP-PLYP-D3(BJ)": 1.14, "CCSD(T)": 1.0}, {"member": "e⁻ + As(SH) → As + SH⁻ (X = SH, sulfanyl)", "ωB97M-V": 0.24, "PBE0-D3(BJ)": 0.4, "r²SCAN-D4": 0.41, "B2GP-PLYP-D3(BJ)": 0.26, "CCSD(T)": 0.09}], "agreement": {"margin": 0.05, "all methods": {"on_each_member's_sign": {"agree": 17, "disagree": 0}, "on_each_pair's_order": {"agree": 132, "disagree": 0, "too_close_to_tell": 4}}, "PBE0-D3(BJ) against ωB97M-V": {"on_each_member's_sign": {"agree": 17, "disagree": 0}, "on_each_pair's_order": {"agree": 133, "disagree": 0, "too_close_to_tell": 3}, "mean_difference": 0.121, "mean_absolute_difference_as_percent_of_the_mean_size": 8.7, "mean_absolute_difference_in_changes_between_members_as_percent_of_their_mean_size": 5.5}, "r²SCAN-D4 against ωB97M-V": {"on_each_member's_sign": {"agree": 17, "disagree": 0}, "on_each_pair's_order": {"agree": 132, "disagree": 0, "too_close_to_tell": 4}, "mean_difference": 0.113, "mean_absolute_difference_as_percent_of_the_mean_size": 8.3, "mean_absolute_difference_in_changes_between_members_as_percent_of_their_mean_size": 6.2}, "B2GP-PLYP-D3(BJ) against ωB97M-V": {"on_each_member's_sign": {"agree": 17, "disagree": 0}, "on_each_pair's_order": {"agree": 132, "disagree": 0, "too_close_to_tell": 4}, "mean_difference": 0.0218, "mean_absolute_difference_as_percent_of_the_mean_size": 3.4, "mean_absolute_difference_in_changes_between_members_as_percent_of_their_mean_size": 5.6}, "CCSD(T) against ωB97M-V": {"on_each_member's_sign": {"agree": 17, "disagree": 0}, "on_each_pair's_order": {"agree": 134, "disagree": 0, "too_close_to_tell": 2}, "mean_difference": -0.134, "mean_absolute_difference_as_percent_of_the_mean_size": 9.7, "mean_absolute_difference_in_changes_between_members_as_percent_of_their_mean_size": 3.4}}}, {"quantity": "the threshold at 0 K of dissociative ionisation, in eV", "methods_and_checks": ["A threshold is the least energy that an electron has to bring for the parts at rest, with no barrier or resonance calculated, and a negative one means that the step gives out energy. Single points in PySCF, in a triple-zeta basis with diffuse functions (quadruple zeta for CCSD(T)), on ωB97X-D3(BJ) structures, with a shared spin–orbit shift and, unless the value is vertical, zero-point energy. A member may never have been made. Each ion has the lowest form that any start reached. Other isomers weren't searched for, and may lie lower. The check that follows covers only the members that are marked as within it. On 16 measured thresholds of dissociative ionisation (of halomethanes, three hydrides and three carbonyls), ωB97M-V is off by a mean of 0.25 eV (2.1%), which passes the limit of 3% that was set beforehand, as do its trends."], "members": [{"member": "e⁻ + AsH → As⁺ + H + 2 e⁻ (X = H)", "note": "One determinant may give only part of the spin–orbit lowering of the free As⁺, so thresholds that produce it may be too high.", "ωB97M-V": 12.39, "PBE0-D3(BJ)": 12.56, "r²SCAN-D4": 12.8, "B2GP-PLYP-D3(BJ)": 12.36, "CCSD(T)": 12.48}, {"member": "e⁻ + AsMe → As⁺ + CH3 + 2 e⁻ (X = Me)", "note": "One determinant may give only part of the spin–orbit lowering of the free As⁺, so thresholds that produce it may be too high.", "ωB97M-V": 12.01, "PBE0-D3(BJ)": 12.24, "r²SCAN-D4": 12.29, "B2GP-PLYP-D3(BJ)": 11.99, "CCSD(T)": 12.05}, {"member": "e⁻ + AsEt → As⁺ + C2H5 + 2 e⁻ (X = Et)", "note": "One determinant may give only part of the spin–orbit lowering of the free As⁺, so thresholds that produce it may be too high.", "ωB97M-V": 11.87, "PBE0-D3(BJ)": 12.09, "r²SCAN-D4": 12.14, "B2GP-PLYP-D3(BJ)": 11.88, "CCSD(T)": 11.94}, {"member": "e⁻ + As(tBu) → As⁺ + tBu + 2 e⁻ (X = tBu, tert-butyl)", "note": "One determinant may give only part of the spin–orbit lowering of the free As⁺, so thresholds that produce it may be too high.", "ωB97M-V": 11.68, "PBE0-D3(BJ)": 11.85, "r²SCAN-D4": 11.91, "B2GP-PLYP-D3(BJ)": 11.73, "CCSD(T)": 11.81}, {"member": "e⁻ + As(CF3) → As⁺ + CF3 + 2 e⁻ (X = CF3, trifluoromethyl)", "note": "One determinant may give only part of the spin–orbit lowering of the free As⁺, so thresholds that produce it may be too high.", "ωB97M-V": 12.02, "PBE0-D3(BJ)": 12.12, "r²SCAN-D4": 12.25, "B2GP-PLYP-D3(BJ)": 11.94, "CCSD(T)": 12.03}, {"member": "e⁻ + As(vinyl) → As⁺ + C2H3 + 2 e⁻ (X = vinyl, vinyl)", "note": "One determinant may give only part of the spin–orbit lowering of the free As⁺, so thresholds that produce it may be too high.", "ωB97M-V": 12.49, "PBE0-D3(BJ)": 12.74, "r²SCAN-D4": 12.83, "B2GP-PLYP-D3(BJ)": 12.51, "CCSD(T)": 12.53}, {"member": "e⁻ + As(SiH3) → As⁺ + SiH3 + 2 e⁻ (X = SiH3, silyl)", "note": "One determinant may give only part of the spin–orbit lowering of the free As⁺, so thresholds that produce it may be too high.", "ωB97M-V": 12.09, "PBE0-D3(BJ)": 12.29, "r²SCAN-D4": 12.41, "B2GP-PLYP-D3(BJ)": 12.09, "CCSD(T)": 12.1}, {"member": "e⁻ + AsF → As⁺ + F + 2 e⁻ (X = F)", "note": "One determinant may give only part of the spin–orbit lowering of the free As⁺, so thresholds that produce it may be too high.", "ωB97M-V": 13.84, "PBE0-D3(BJ)": 13.98, "r²SCAN-D4": 14.26, "B2GP-PLYP-D3(BJ)": 13.85, "CCSD(T)": 13.9}, {"member": "e⁻ + AsCl → As⁺ + Cl + 2 e⁻ (X = Cl)", "note": "One determinant may give only part of the spin–orbit lowering of the free As⁺, so thresholds that produce it may be too high.", "ωB97M-V": 12.79, "PBE0-D3(BJ)": 13.05, "r²SCAN-D4": 13.26, "B2GP-PLYP-D3(BJ)": 12.76, "CCSD(T)": 12.77}, {"member": "e⁻ + AsBr → As⁺ + Br + 2 e⁻ (X = Br)", "note": "One determinant may give only part of the spin–orbit lowering of the free As⁺, so thresholds that produce it may be too high.", "ωB97M-V": 12.18, "PBE0-D3(BJ)": 12.56, "r²SCAN-D4": 12.78, "B2GP-PLYP-D3(BJ)": 12.27, "CCSD(T)": 12.25}, {"member": "e⁻ + AsI → As⁺ + I + 2 e⁻ (X = I)", "note": "One determinant may give only part of the spin–orbit lowering of the free As⁺, so thresholds that produce it may be too high.", "ωB97M-V": 11.61, "PBE0-D3(BJ)": 12.04, "r²SCAN-D4": 12.23, "B2GP-PLYP-D3(BJ)": 11.75, "CCSD(T)": 11.71}, {"member": "e⁻ + As(NH2) → As⁺ + NH2 + 2 e⁻ (X = NH2, amido)", "note": "The singlet of As(NH2) lies too close to its triplet to be sure of its spin. One determinant may give only part of the spin–orbit lowering of the free As⁺, so thresholds that produce it may be too high.", "ωB97M-V": 12.25, "PBE0-D3(BJ)": 12.46, "r²SCAN-D4": 12.57, "B2GP-PLYP-D3(BJ)": 12.26, "CCSD(T)": 12.29}, {"member": "e⁻ + As(NMe2) → As⁺ + NMe2 + 2 e⁻ (X = NMe2, dimethylamido)", "note": "The singlet of As(NMe2) lies too close to its triplet to be sure of its spin. One determinant may give only part of the spin–orbit lowering of the free As⁺, so thresholds that produce it may be too high.", "ωB97M-V": 11.81, "PBE0-D3(BJ)": 12.02, "r²SCAN-D4": 12.12, "B2GP-PLYP-D3(BJ)": 11.9, "CCSD(T)": 11.9}, {"member": "e⁻ + As(OH) → As⁺ + OH + 2 e⁻ (X = OH, hydroxo)", "note": "One determinant may give only part of the spin–orbit lowering of the free As⁺, so thresholds that produce it may be too high.", "ωB97M-V": 12.84, "PBE0-D3(BJ)": 13.02, "r²SCAN-D4": 13.22, "B2GP-PLYP-D3(BJ)": 12.88, "CCSD(T)": 12.92}, {"member": "e⁻ + As(OMe) → As⁺ + OCH3 + 2 e⁻ (X = OMe, methoxo)", "note": "One determinant may give only part of the spin–orbit lowering of the free As⁺, so thresholds that produce it may be too high.", "ωB97M-V": 12.29, "PBE0-D3(BJ)": 12.45, "r²SCAN-D4": 12.62, "B2GP-PLYP-D3(BJ)": 12.41, "CCSD(T)": 12.45}, {"member": "e⁻ + As(OEt) → As⁺ + OEt + 2 e⁻ (X = OEt, ethoxo)", "note": "One determinant may give only part of the spin–orbit lowering of the free As⁺, so thresholds that produce it may be too high. OEt keeps 1 imaginary mode, of up to 64i cm⁻¹, which pushing the atoms that way didn't remove.", "ωB97M-V": 12.29, "PBE0-D3(BJ)": 12.44, "r²SCAN-D4": 12.61, "B2GP-PLYP-D3(BJ)": 12.42, "CCSD(T)": 12.45}, {"member": "e⁻ + As(SH) → As⁺ + SH + 2 e⁻ (X = SH, sulfanyl)", "note": "One determinant may give only part of the spin–orbit lowering of the free As⁺, so thresholds that produce it may be too high.", "ωB97M-V": 12.11, "PBE0-D3(BJ)": 12.41, "r²SCAN-D4": 12.58, "B2GP-PLYP-D3(BJ)": 12.12, "CCSD(T)": 12.14}], "agreement": {"margin": 0.05, "all methods": {"on_each_member's_sign": {"agree": 17, "disagree": 0}, "on_each_pair's_order": {"agree": 111, "disagree": 7, "too_close_to_tell": 18}}, "PBE0-D3(BJ) against ωB97M-V": {"on_each_member's_sign": {"agree": 17, "disagree": 0}, "on_each_pair's_order": {"agree": 118, "disagree": 4, "too_close_to_tell": 14}, "mean_difference": 0.221, "mean_absolute_difference_as_percent_of_the_mean_size": 1.8, "mean_absolute_difference_in_changes_between_members_as_percent_of_their_mean_size": 16.7}, "r²SCAN-D4 against ωB97M-V": {"on_each_member's_sign": {"agree": 17, "disagree": 0}, "on_each_pair's_order": {"agree": 116, "disagree": 6, "too_close_to_tell": 14}, "mean_difference": 0.372, "mean_absolute_difference_as_percent_of_the_mean_size": 3.0, "mean_absolute_difference_in_changes_between_members_as_percent_of_their_mean_size": 23.0}, "B2GP-PLYP-D3(BJ) against ωB97M-V": {"on_each_member's_sign": {"agree": 17, "disagree": 0}, "on_each_pair's_order": {"agree": 124, "disagree": 1, "too_close_to_tell": 11}, "mean_difference": 0.0329, "mean_absolute_difference_as_percent_of_the_mean_size": 0.4, "mean_absolute_difference_in_changes_between_members_as_percent_of_their_mean_size": 12.9}, "CCSD(T) against ωB97M-V": {"on_each_member's_sign": {"agree": 17, "disagree": 0}, "on_each_pair's_order": {"agree": 124, "disagree": 0, "too_close_to_tell": 12}, "mean_difference": 0.0682, "mean_absolute_difference_as_percent_of_the_mean_size": 0.6, "mean_absolute_difference_in_changes_between_members_as_percent_of_their_mean_size": 10.6}}}, {"quantity": "the threshold at 0 K of dissociative attachment, with the electron on what remains, in eV", "methods_and_checks": ["A threshold is the least energy that an electron has to bring for the parts at rest, with no barrier or resonance calculated, and a negative one means that the step gives out energy. Single points in PySCF, in a triple-zeta basis with diffuse functions (quadruple zeta for CCSD(T)), on ωB97X-D3(BJ) structures, with a shared spin–orbit shift and, unless the value is vertical, zero-point energy. A member may never have been made. Each ion has the lowest form that any start reached. Other isomers weren't searched for, and may lie lower. Thresholds of attachment aren't checked against measurements."], "members": [{"member": "e⁻ + AsH → As⁻ + H (X = H)", "ωB97M-V": 1.98, "PBE0-D3(BJ)": 1.95, "r²SCAN-D4": 1.98, "B2GP-PLYP-D3(BJ)": 1.97, "CCSD(T)": 1.97}, {"member": "e⁻ + AsMe → As⁻ + CH3 (X = Me)", "ωB97M-V": 1.61, "PBE0-D3(BJ)": 1.63, "r²SCAN-D4": 1.47, "B2GP-PLYP-D3(BJ)": 1.6, "CCSD(T)": 1.54}, {"member": "e⁻ + AsEt → As⁻ + C2H5 (X = Et)", "ωB97M-V": 1.46, "PBE0-D3(BJ)": 1.48, "r²SCAN-D4": 1.32, "B2GP-PLYP-D3(BJ)": 1.49, "CCSD(T)": 1.43}, {"member": "e⁻ + As(tBu) → As⁻ + tBu (X = tBu, tert-butyl)", "ωB97M-V": 1.27, "PBE0-D3(BJ)": 1.24, "r²SCAN-D4": 1.09, "B2GP-PLYP-D3(BJ)": 1.34, "CCSD(T)": 1.3}, {"member": "e⁻ + As(CF3) → As⁻ + CF3 (X = CF3, trifluoromethyl)", "ωB97M-V": 1.61, "PBE0-D3(BJ)": 1.5, "r²SCAN-D4": 1.43, "B2GP-PLYP-D3(BJ)": 1.55, "CCSD(T)": 1.52}, {"member": "e⁻ + As(vinyl) → As⁻ + C2H3 (X = vinyl, vinyl)", "ωB97M-V": 2.08, "PBE0-D3(BJ)": 2.13, "r²SCAN-D4": 2.01, "B2GP-PLYP-D3(BJ)": 2.12, "CCSD(T)": 2.02}, {"member": "e⁻ + As(SiH3) → As⁻ + SiH3 (X = SiH3, silyl)", "ωB97M-V": 1.68, "PBE0-D3(BJ)": 1.68, "r²SCAN-D4": 1.59, "B2GP-PLYP-D3(BJ)": 1.69, "CCSD(T)": 1.59}, {"member": "e⁻ + AsF → As⁻ + F (X = F)", "ωB97M-V": 3.43, "PBE0-D3(BJ)": 3.37, "r²SCAN-D4": 3.44, "B2GP-PLYP-D3(BJ)": 3.46, "CCSD(T)": 3.39}, {"member": "e⁻ + AsCl → As⁻ + Cl (X = Cl)", "ωB97M-V": 2.38, "PBE0-D3(BJ)": 2.44, "r²SCAN-D4": 2.44, "B2GP-PLYP-D3(BJ)": 2.37, "CCSD(T)": 2.26}, {"member": "e⁻ + AsBr → As⁻ + Br (X = Br)", "ωB97M-V": 1.77, "PBE0-D3(BJ)": 1.95, "r²SCAN-D4": 1.96, "B2GP-PLYP-D3(BJ)": 1.88, "CCSD(T)": 1.74}, {"member": "e⁻ + AsI → As⁻ + I (X = I)", "ωB97M-V": 1.2, "PBE0-D3(BJ)": 1.43, "r²SCAN-D4": 1.4, "B2GP-PLYP-D3(BJ)": 1.36, "CCSD(T)": 1.2}, {"member": "e⁻ + As(NH2) → As⁻ + NH2 (X = NH2, amido)", "note": "The singlet of As(NH2) lies too close to its triplet to be sure of its spin.", "ωB97M-V": 1.85, "PBE0-D3(BJ)": 1.85, "r²SCAN-D4": 1.75, "B2GP-PLYP-D3(BJ)": 1.87, "CCSD(T)": 1.78}, {"member": "e⁻ + As(NMe2) → As⁻ + NMe2 (X = NMe2, dimethylamido)", "note": "The singlet of As(NMe2) lies too close to its triplet to be sure of its spin.", "ωB97M-V": 1.4, "PBE0-D3(BJ)": 1.41, "r²SCAN-D4": 1.3, "B2GP-PLYP-D3(BJ)": 1.51, "CCSD(T)": 1.39}, {"member": "e⁻ + As(OH) → As⁻ + OH (X = OH, hydroxo)", "ωB97M-V": 2.44, "PBE0-D3(BJ)": 2.41, "r²SCAN-D4": 2.4, "B2GP-PLYP-D3(BJ)": 2.48, "CCSD(T)": 2.41}, {"member": "e⁻ + As(OMe) → As⁻ + OCH3 (X = OMe, methoxo)", "ωB97M-V": 1.89, "PBE0-D3(BJ)": 1.84, "r²SCAN-D4": 1.8, "B2GP-PLYP-D3(BJ)": 2.02, "CCSD(T)": 1.93}, {"member": "e⁻ + As(OEt) → As⁻ + OEt (X = OEt, ethoxo)", "note": "OEt keeps 1 imaginary mode, of up to 64i cm⁻¹, which pushing the atoms that way didn't remove.", "ωB97M-V": 1.88, "PBE0-D3(BJ)": 1.83, "r²SCAN-D4": 1.79, "B2GP-PLYP-D3(BJ)": 2.03, "CCSD(T)": 1.94}, {"member": "e⁻ + As(SH) → As⁻ + SH (X = SH, sulfanyl)", "ωB97M-V": 1.71, "PBE0-D3(BJ)": 1.8, "r²SCAN-D4": 1.76, "B2GP-PLYP-D3(BJ)": 1.73, "CCSD(T)": 1.63}], "agreement": {"margin": 0.05, "all methods": {"on_each_member's_sign": {"agree": 17, "disagree": 0}, "on_each_pair's_order": {"agree": 111, "disagree": 7, "too_close_to_tell": 18}}, "PBE0-D3(BJ) against ωB97M-V": {"on_each_member's_sign": {"agree": 17, "disagree": 0}, "on_each_pair's_order": {"agree": 118, "disagree": 4, "too_close_to_tell": 14}, "mean_difference": 0.0176, "mean_absolute_difference_as_percent_of_the_mean_size": 3.2, "mean_absolute_difference_in_changes_between_members_as_percent_of_their_mean_size": 16.8}, "r²SCAN-D4 against ωB97M-V": {"on_each_member's_sign": {"agree": 17, "disagree": 0}, "on_each_pair's_order": {"agree": 116, "disagree": 6, "too_close_to_tell": 14}, "mean_difference": -0.0418, "mean_absolute_difference_as_percent_of_the_mean_size": 5.5, "mean_absolute_difference_in_changes_between_members_as_percent_of_their_mean_size": 22.8}, "B2GP-PLYP-D3(BJ) against ωB97M-V": {"on_each_member's_sign": {"agree": 17, "disagree": 0}, "on_each_pair's_order": {"agree": 125, "disagree": 1, "too_close_to_tell": 10}, "mean_difference": 0.0488, "mean_absolute_difference_as_percent_of_the_mean_size": 3.2, "mean_absolute_difference_in_changes_between_members_as_percent_of_their_mean_size": 13.0}, "CCSD(T) against ωB97M-V": {"on_each_member's_sign": {"agree": 17, "disagree": 0}, "on_each_pair's_order": {"agree": 125, "disagree": 0, "too_close_to_tell": 11}, "mean_difference": -0.0353, "mean_absolute_difference_as_percent_of_the_mean_size": 2.7, "mean_absolute_difference_in_changes_between_members_as_percent_of_their_mean_size": 10.5}}}]}